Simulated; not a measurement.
{"formula": "LaZn5", "space_group": "P6/mmm", "property": "shifts of the vibrations at Γ with pressure", "method": {"name": "harmonic modes at Γ, from force constants by perturbation theory in r²SCAN, in cells with 2% less and more volume, with the shape and atoms relaxed", "program": "The DFT code, with our own scripts for the modes and their slopes", "known_error": "In our only test on a metal, Sb, the slope was nearly twice the measured one, while in 14 insulators without moments, half of 62 measured slopes, all under 10 cm⁻¹ per GPa, were met within 0.4."}, "notes": ["A Grüneisen parameter is −d ln ν/d ln V, and a slope is that times the frequency over the bulk modulus, both at zero pressure and 0 K.", "In our tests, two codes' Grüneisen parameters differed by up to 0.15 for lines above 170 cm⁻¹, and mostly by up to 0.4 for those from 90 to 150, and none under 90 was compared. For a line near 90 cm⁻¹ that pressure softens fast, they were −5.9 and −4.4.", "In our tests on 20 non-magnetic metals in r²SCAN, 1.5 times the k-points along each axis changed the highest line's Grüneisen parameter by 3% or less in 18, and by 10 and 14% in the other two.", "The k-points can move a metal's low modes far: in our tests a denser mesh raised one by half in one metal, and made a large imaginary one real in another."], "caution": "Some of these results are doubtful; see the notes after them.", "structure": {"cell": {"a": 5.423, "c": 4.205}, "sites": [["La", "1a", 0, 0, 0], ["Zn", "2c", "1/3", "2/3", 0], ["Zn", "3g", 0.5, 0, 0.5]], "relaxed_in": "r²SCAN", "starting_structure": "a measured one from the Crystallography Open Database"}, "values": {"highest_mode_slope_cm-1_per_GPa": 5.2, "highest_mode_gruneisen_parameter": 1.94, "least_gruneisen_parameter_of_modes_from_50_cm-1": 1.2, "modes": [{"frequency_cm-1": 91, "symmetry": "B1u", "allowed_in": "neither Raman nor infrared", "gruneisen_parameter": 1.2, "slope_cm-1_per_GPa": 1.4, "kinetic_energy_and_motion": "Zn 100%"}, {"frequency_cm-1": 97, "symmetry": "E1u", "allowed_in": "infrared", "gruneisen_parameter": 2.4, "slope_cm-1_per_GPa": 2.8, "kinetic_energy_and_motion": "Zn 91%"}, {"frequency_cm-1": 100, "symmetry": "A2u", "allowed_in": "infrared", "gruneisen_parameter": 1.5, "slope_cm-1_per_GPa": 1.9, "kinetic_energy_and_motion": "La 69%, Zn 31%"}, {"frequency_cm-1": 136, "symmetry": "E2g", "allowed_in": "Raman", "gruneisen_parameter": 1.7, "slope_cm-1_per_GPa": 2.9, "kinetic_energy_and_motion": "Zn 100%"}, {"frequency_cm-1": 140, "symmetry": "E1u", "allowed_in": "infrared", "gruneisen_parameter": 1.9, "slope_cm-1_per_GPa": 3.3, "kinetic_energy_and_motion": "Zn 64%, La 36%"}, {"frequency_cm-1": 142, "symmetry": "E2u", "allowed_in": "neither Raman nor infrared", "gruneisen_parameter": 1.9, "slope_cm-1_per_GPa": 3.4, "kinetic_energy_and_motion": "Zn 100%"}, {"frequency_cm-1": 152, "symmetry": "B1g", "allowed_in": "neither Raman nor infrared", "gruneisen_parameter": 2.1, "slope_cm-1_per_GPa": 3.9, "kinetic_energy_and_motion": "Zn 100%"}, {"frequency_cm-1": 168, "symmetry": "E1u", "allowed_in": "infrared", "gruneisen_parameter": 2.1, "slope_cm-1_per_GPa": 4.4, "kinetic_energy_and_motion": "Zn 74%, La 26%"}, {"frequency_cm-1": 196, "symmetry": "B2u", "allowed_in": "neither Raman nor infrared", "gruneisen_parameter": 2.42, "slope_cm-1_per_GPa": 5.9, "kinetic_energy_and_motion": "Zn 100%"}, {"frequency_cm-1": 218, "symmetry": "A2u", "allowed_in": "infrared", "gruneisen_parameter": 1.94, "slope_cm-1_per_GPa": 5.2, "kinetic_energy_and_motion": "Zn 99%"}], "bulk_modulus_GPa": 80, "percent_change_of_axes_for_1_percent_of_volume": {"a": 0.37, "c": 0.27}}, "ground_state": {"method": "r²SCAN", "program": "dft", "energy_above_hull_meV_per_atom": 1, "magnetic_order": "none"}, "notes_on_the_results": {"notes": ["If it's really a metal, free electrons largely hide the infrared lines.", "A separate calculation of its harmonic spectrum, by frozen waves, found no imaginary mode at its own wavevectors.", "The remaining notes are on the crystal's structure and ground state.", "Learned potentials relaxed some other structures of this formula and put them higher, and DFT didn't calculate them, so one may still be lower."]}, "run_times": {"this_property": ["r²SCAN relaxation in a fixed cell, 4 runs (6 atoms, 972 k-points, 1 step): 5 to 7 s each on 16 vCPUs (AMD EPYC), summing to 23 s.", "r²SCAN relaxation in a fixed cell (6 atoms, 972 k-points, 1 step): 9 s on 4 vCPUs (AMD EPYC).", "r²SCAN DFPT Γ-point phonons with their ground state, 3 runs (6 atoms, 972 k-points): 3.6 to 4.1 min each on 16 vCPUs (AMD EPYC), summing to 12 min.", "Together these used 3.2 vCPU-hours."]}}